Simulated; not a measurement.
{"material": "amorphous SiO₂/largely crystalline HfO₂ with an oxide layer of 75% Pm and 25% Eu", "family": "dipole layers between amorphous silica and largely crystalline hafnia", "design": {"dopant": "Eu", "codopant": "Pm", "share": 75}, "added_cations_1e14_per_cm2": {"Eu": 1.81, "Pm": 5.44}, "method": "Learned potentials made this structure. NEP89 quenched the two films, and PET-MAD relaxed them, and then, with every mass set to 25 u, melted the middle of the stack at 5000 K, held it at 3200 K for 4.5 ps, cooled it to 1400 K in 9 ps and then to 100 K, and relaxed it. r²SCAN in VASP at 420 eV (PAW, Γ point, dipole correction) then relaxed it for up to 12 steps, towards 0.12 eV/Å. Atoms tagged 0 stayed where the potentials put them, and those tagged 2 moved as one body. A threshold shift is the vacuum step of a blank, which is the same stack with a layer of HfO₂, less this stack's. The learned potential is poor for open 4f shells, so it melted Y in place of Eu, and only the DFT relaxation tells the two apart. There Eu is trivalent, with its 4f electrons held in the core, so their levels are left out of the gap. The learned potential is poor for open 4f shells, so it melted La in place of Pm, and only the DFT relaxation tells the two apart. There Pm is trivalent, with its 4f electrons held in the core, so their levels are left out of the gap. Our DFT code has no PAW file of Eu, Gd or Yb with 4f in the core, so VASP calculated these cells. The undoped ones are our DFT code's.", "check_against_measurements": "This method missed its check: for six elements, differences between mean shifts were 0.32 V off, where 0.25 was allowed and predicting no change gives 0.44. That supports a large change's direction, and not its size. The other quantities are unchecked. No measured shift was compared for Eu. No measured shift was compared for Pm.", "limits": "There is no silicon channel, gate metal or fixed charge, and the layer was put at the interface by hand. The potentials have no explicit long-range electrostatics. PET-MAD's energies favour large dipoles more than r²SCAN's do, so it probably exaggerates differences between layers. The slab's free faces can set its gap. The melt's height is fixed by an assumed volume for each oxide, which the added thickness mostly repeats.", "note": "This is one small glass. Its step scatters from glass to glass by 0.6 to 1.2 V, depending on the layer, so only the mean of many is a prediction. A state's shares are of its weight inside VASP's PAW spheres, and another division would give other shares.", "caution": "Some of these results are doubtful; see the notes after them.", "zero_of_the_shifts": "The blank only adds HfO₂ to HfO₂, which should shift nothing, yet its vacuum step lies 0.26 ± 0.05 V from that of the stack with no layer, for an unknown cause. So the zero of these shifts is unsure by about that much, and those from the blank were mostly more negative than the measured ones.", "threshold_shift_of_all_cells_V": {"mean": -0.5, "standard_error": 0.063, "cells": 128, "mean_from_the_stack_with_no_layer": -0.236}, "r2SCAN": {"vacuum_step_hafnia_less_silica_eV": -2.465, "slab_gap_eV": 3.428, "highest_filled_state_shares": {"O": 0.97, "Si": 0.01, "Hf": 0.01, "Pm": 0.01, "Eu": 0.0}, "lowest_empty_state_shares": {"O": 0.15, "Si": 0.0, "Hf": 0.85, "Pm": 0.0, "Eu": 0.0}, "threshold_shift_V": 0.838, "largest_force_left_eV_per_angstrom": 0.193, "dopants": {"Eu": {"effective_coordination_number": 6.19, "oxygen_bond_angstrom": 2.351, "share_of_its_oxygens_on_Si": 0.4, "share_of_its_oxygens_on_Hf": 0.4}, "Pm": {"effective_coordination_number": 5.12, "oxygen_bond_angstrom": 2.352, "share_of_its_oxygens_on_Si": 0.63, "share_of_its_oxygens_on_Hf": 0.44}}, "Si_O_Si_bridges": 39, "oxygens_on_one_Si": 18, "O_O_bonds": 0}, "structure_from_the_learned_potentials": {"cell_angstrom": [10.5, 10.5, 29.0], "elements": "O O O Si O Si Si Si O O O O O O Si O Si Si O O O O O O Si O Si O O Si Si Si O Si O O O Si Si O O O O O O O O Si O O O Si O Si O O O O O O Si O Si O Si O Si O Si O Si O O O O O O O Hf O O O O O O Hf Hf Hf O Hf O Hf O O Hf O O O O O O O O O O Hf O O Hf O O O O Hf O Hf Hf O O O O Hf O Hf O O Hf O O O Hf Hf O O Hf Hf Hf Hf O Hf Hf O O Hf Pm O O Eu Pm O O Eu O O Pm Pm O O O O O Pm Pm O", "tags": "10100011111111100111100011000101010111110011101110101110000000100111000011211211212212221111122212121121122211221111222221211221111121222221222111111111111111111111", "positions_angstrom": [[3.96, 8.407, 10.501], [4.009, 0.845, 5.637], [1.683, 1.272, 14.139], [4.506, 9.771, 5.752], [3.148, 3.468, 6.104], [2.521, 4.906, 6.7], [3.035, 4.762, 9.651], [9.106, 2.978, 9.116], [5.197, 10.011, 12.184], [10.222, 4.162, 12.196], [6.368, 2.967, 18.09], [9.753, 0.892, 12.987], [1.583, 4.72, 10.375], [8.733, 8.924, 9.746], [2.061, 0.128, 15.237], [4.399, 2.02, 7.997], [7.486, 9.611, 5.943], [4.302, 1.982, 9.596], [0.968, 9.471, 15.269], [4.028, 5.821, 10.344], [1.379, 9.988, 12.146], [7.993, 0.663, 5.802], [10.472, 0.589, 6.186], [8.596, 8.468, 5.529], [4.587, 9.902, 10.72], [6.195, 4.286, 11.877], [9.773, 7.464, 6.085], [3.448, 8.718, 5.04], [9.188, 4.302, 8.214], [0.837, 0.959, 12.691], [3.411, 1.947, 6.699], [6.528, 5.791, 12.442], [0.634, 7.739, 5.195], [6.017, 2.958, 16.476], [2.069, 1.305, 7.358], [3.103, 9.009, 17.677], [1.667, 7.301, 12.491], [0.7, 8.483, 11.856], [0.694, 3.512, 11.124], [7.951, 3.253, 10.176], [2.666, 6.396, 5.992], [0.243, 10.16, 8.582], [2.887, 7.208, 14.826], [5.726, 2.124, 10.291], [5.459, 1.479, 16.151], [9.349, 5.873, 6.012], [5.911, 9.839, 9.698], [1.742, 6.492, 13.912], [0.642, 8.17, 10.248], [8.902, 1.745, 8.08], [1.428, 2.211, 11.834], [9.834, 4.478, 6.726], [3.472, 3.264, 10.012], [6.789, 2.904, 11.226], [10.485, 2.741, 9.875], [1.863, 9.152, 6.881], [10.144, 7.732, 7.662], [6.03, 9.548, 5.17], [9.42, 3.087, 5.92], [0.948, 4.583, 6.874], [9.185, 1.55, 6.48], [3.348, 5.159, 8.058], [4.931, 7.123, 10.169], [7.209, 9.273, 7.506], [2.166, 7.961, 5.766], [3.653, 0.592, 10.153], [10.15, 8.697, 9.04], [7.254, 1.824, 12.313], [1.078, 0.036, 7.242], [4.611, 9.432, 7.349], [5.838, 8.989, 8.304], [5.655, 7.423, 8.692], [0.902, 6.197, 18.223], [0.015, 4.047, 16.365], [1.827, 4.333, 23.907], [1.162, 2.821, 18.274], [8.172, 8.136, 19.65], [4.266, 0.824, 23.957], [4.015, 0.465, 17.406], [6.168, 4.334, 20.235], [1.862, 2.586, 21.95], [3.742, 2.573, 18.107], [1.826, 0.832, 23.904], [7.079, 7.827, 23.908], [0.872, 0.845, 20.298], [5.704, 4.327, 22.434], [0.456, 4.329, 22.432], [8.372, 6.076, 23.532], [0.591, 9.333, 18.447], [7.304, 2.371, 19.803], [5.54, 9.674, 18.22], [10.276, 4.337, 18.377], [5.784, 7.777, 20.176], [4.269, 4.326, 23.958], [5.703, 0.825, 22.435], [9.517, 0.828, 23.96], [3.312, 4.237, 20.089], [1.864, 9.577, 21.95], [6.025, 6.994, 11.391], [9.52, 4.328, 23.957], [9.755, 7.915, 16.886], [0.696, 7.702, 20.374], [9.835, 2.58, 22.142], [8.876, 5.755, 18.977], [5.262, 7.592, 16.282], [8.37, 9.575, 23.533], [9.84, 9.581, 22.144], [4.587, 2.575, 22.144], [6.81, 9.699, 19.793], [0.7, 4.464, 20.27], [7.114, 6.078, 21.948], [9.838, 6.078, 22.138], [7.207, 3.499, 15.537], [2.158, 6.009, 19.87], [3.503, 5.938, 18.163], [6.214, 5.93, 15.801], [8.369, 2.577, 23.534], [4.589, 9.574, 22.142], [7.115, 9.572, 21.951], [7.078, 4.33, 23.904], [1.828, 7.826, 23.901], [4.709, 4.314, 18.622], [1.865, 6.074, 21.945], [9.879, 7.626, 18.768], [8.982, 2.953, 18.951], [4.589, 6.075, 22.141], [0.453, 0.831, 22.434], [5.901, 0.937, 20.364], [3.631, 10.175, 15.294], [3.243, 0.538, 19.377], [2.011, 9.483, 19.821], [2.296, 2.357, 19.81], [9.52, 7.826, 23.954], [8.155, 0.543, 19.248], [0.456, 7.827, 22.429], [5.707, 7.825, 22.434], [3.12, 6.075, 23.53], [3.119, 2.577, 23.533], [4.269, 7.825, 23.958], [7.17, 6.229, 19.842], [3.12, 9.574, 23.532], [7.112, 2.576, 21.951], [7.076, 0.826, 23.904], [4.613, 7.745, 18.293], [7.71, 1.17, 14.476], [2.073, 1.018, 16.632], [8.965, 0.172, 16.0], [1.514, 7.774, 16.511], [9.45, 4.874, 14.155], [1.862, 4.877, 14.087], [0.32, 6.813, 14.699], [9.149, 8.483, 14.85], [7.994, 6.474, 15.479], [4.909, 4.2, 16.405], [2.148, 3.442, 15.9], [10.07, 0.858, 17.81], [9.745, 8.542, 12.582], [7.246, 9.376, 13.964], [5.651, 6.102, 13.839], [8.055, 5.976, 12.756], [3.213, 7.798, 19.927], [7.91, 9.817, 11.582], [4.861, 8.561, 14.009], [6.088, 5.993, 18.156]]}, "structure_after_r2SCAN": {"cell_angstrom": [10.5, 10.5, 29.0], "elements": "O O O Si O Si Si Si O O O O O O Si O Si Si O O O O O O Si O Si O O Si Si Si O Si O O O Si Si O O O O O O O O Si O O O Si O Si O O O O O O Si O Si O Si O Si O Si O Si O O O O O O O Hf O O O O O O Hf Hf Hf O Hf O Hf O O Hf O O O O O O O O O O Hf O O Hf O O O O Hf O Hf Hf O O O O Hf O Hf O O Hf O O O Hf Hf O O Hf Hf Hf Hf O Hf Hf O O Hf Pm O O Eu Pm O O Eu O O Pm Pm O O O O O Pm Pm O", "tags": "10100011111111100111100011000101010111110011101110101110000000100111000011211211212212221111122212121121122211221111222221211221111121222221222111111111111111111111", "positions_angstrom": [[4.165, 8.414, 10.664], [4.009, 0.845, 5.637], [2.124, 1.271, 13.886], [4.506, 9.771, 5.752], [3.148, 3.468, 6.104], [2.521, 4.906, 6.7], [3.082, 4.759, 9.648], [9.052, 2.997, 9.116], [5.519, 10.098, 12.132], [10.676, 3.925, 12.515], [7.108, 3.19, 17.812], [10.117, 0.703, 12.92], [1.604, 4.622, 10.321], [8.807, 8.872, 9.779], [2.64, 0.211, 15.039], [4.399, 2.02, 7.997], [7.486, 9.611, 5.943], [4.356, 1.968, 9.605], [1.573, 9.538, 15.08], [4.028, 5.853, 10.352], [1.714, 9.849, 11.996], [7.993, 0.663, 5.802], [10.472, 0.589, 6.186], [8.596, 8.468, 5.529], [4.763, 9.938, 10.736], [6.241, 4.156, 12.008], [9.773, 7.464, 6.085], [3.448, 8.718, 5.04], [9.188, 4.302, 8.214], [1.183, 0.816, 12.508], [3.411, 1.947, 6.699], [6.745, 5.688, 12.363], [0.634, 7.739, 5.195], [6.751, 3.12, 16.2], [2.069, 1.305, 7.358], [3.672, 9.247, 17.54], [1.924, 7.149, 12.139], [0.965, 8.384, 11.652], [0.822, 3.401, 11.141], [7.833, 3.37, 10.072], [2.666, 6.396, 5.992], [0.243, 10.16, 8.582], [3.437, 7.421, 14.301], [5.757, 2.035, 10.376], [6.132, 1.647, 15.934], [9.349, 5.873, 6.012], [6.011, 9.867, 9.658], [2.293, 6.496, 13.575], [0.806, 8.119, 10.062], [8.902, 1.745, 8.08], [1.647, 2.029, 11.548], [9.834, 4.478, 6.726], [3.609, 3.299, 10.028], [6.858, 2.843, 11.232], [10.326, 2.74, 10.038], [1.863, 9.152, 6.881], [10.144, 7.732, 7.662], [6.03, 9.548, 5.17], [9.42, 3.087, 5.92], [0.948, 4.583, 6.874], [9.185, 1.55, 6.48], [3.348, 5.159, 8.058], [5.02, 7.09, 10.191], [7.209, 9.273, 7.506], [2.166, 7.961, 5.766], [3.738, 0.559, 10.174], [10.185, 8.678, 9.008], [7.588, 1.74, 12.164], [1.078, 0.036, 7.242], [4.611, 9.432, 7.349], [5.838, 8.989, 8.304], [5.655, 7.423, 8.692], [1.583, 6.32, 17.981], [0.45, 4.154, 16.076], [2.547, 4.547, 23.593], [1.848, 3.044, 17.907], [8.797, 8.331, 19.236], [4.986, 1.038, 23.643], [4.648, 0.692, 17.164], [6.844, 4.547, 19.939], [2.582, 2.8, 21.636], [4.465, 2.741, 17.875], [2.546, 1.047, 23.589], [7.798, 8.041, 23.594], [1.539, 1.089, 19.995], [6.423, 4.541, 22.12], [1.175, 4.543, 22.117], [9.091, 6.29, 23.217], [1.096, 9.593, 18.242], [8.003, 2.578, 19.512], [6.158, 9.9, 17.984], [10.944, 4.518, 18.088], [6.468, 8.006, 19.929], [4.988, 4.54, 23.644], [6.423, 1.039, 22.121], [10.236, 1.043, 23.645], [4.008, 4.434, 19.803], [2.584, 9.791, 21.635], [6.213, 6.838, 11.288], [10.239, 4.542, 23.643], [10.505, 7.916, 16.619], [1.382, 7.892, 20.076], [10.554, 2.794, 21.827], [9.563, 5.919, 18.776], [5.687, 7.861, 16.1], [9.09, 9.79, 23.219], [10.56, 9.795, 21.83], [5.306, 2.79, 21.83], [7.496, 9.92, 19.483], [1.424, 4.603, 19.98], [7.833, 6.292, 21.634], [10.558, 6.292, 21.824], [7.977, 3.484, 15.227], [2.854, 6.185, 19.583], [4.191, 6.157, 17.917], [6.677, 6.232, 15.677], [9.088, 2.792, 23.22], [5.308, 9.789, 21.827], [7.834, 9.786, 21.636], [7.798, 4.544, 23.59], [2.548, 8.04, 23.587], [5.388, 4.498, 18.334], [2.584, 6.288, 21.631], [10.56, 7.804, 18.496], [9.719, 3.12, 18.745], [5.308, 6.289, 21.827], [1.172, 1.045, 22.12], [6.61, 1.15, 20.076], [4.216, 10.303, 15.085], [3.876, 0.764, 19.119], [2.636, 9.7, 19.485], [2.953, 2.603, 19.485], [10.24, 8.04, 23.64], [8.826, 0.756, 18.94], [1.175, 8.041, 22.115], [6.426, 8.039, 22.12], [3.839, 6.289, 23.216], [3.838, 2.791, 23.218], [4.988, 8.039, 23.644], [7.844, 6.445, 19.536], [3.839, 9.788, 23.218], [7.832, 2.79, 21.637], [7.795, 1.04, 23.59], [5.221, 8.007, 18.129], [8.291, 1.276, 14.311], [2.662, 1.171, 16.382], [9.617, 0.388, 15.866], [2.27, 7.771, 16.199], [9.744, 5.122, 14.118], [2.684, 4.938, 13.817], [0.936, 6.747, 14.492], [9.754, 8.757, 14.7], [8.454, 6.736, 15.296], [5.696, 4.396, 16.157], [2.378, 3.388, 15.319], [10.725, 1.105, 17.634], [10.041, 8.473, 12.431], [7.682, 9.557, 13.868], [6.044, 6.247, 13.775], [8.305, 5.711, 12.556], [3.862, 7.998, 19.703], [8.143, 9.898, 11.555], [5.401, 8.688, 13.869], [6.727, 6.246, 17.899]]}, "notes_on_the_results": {"known_limit": "Where our DFT code holds a lanthanide's 4f shell in the core, it uses pslibrary's PAW files with an added f projector. That projector was set by agreement with VASP, so a repeat in VASP isn't wholly independent. "}, "run_times": ["melt and quench of 2 cells with the learned potential PET-MAD, 64 runs (164 atoms): 1,916 to 7,999 s each on 4 vCPUs (AMD EPYC, Intel Xeon).", "r²SCAN relaxation in VASP, 128 runs (164 atoms): 861 to 7,116 s each on 16 vCPUs (AMD EPYC, Intel Xeon).", "HSE06 single point in VASP, 4 runs (164 atoms): 1,146 to 2,007 s each on 16 vCPUs (AMD EPYC)."]}